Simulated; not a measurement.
{"formula": "Ca2Pt6Ge3", "space_group": "P-62m", "property": "plasma frequency and Fermi velocity", "method": {"name": "r²SCAN", "program": "The DFT code and BoltzTraP2 26.3.1", "known_error": "In our tests on 28 metals, its plasma frequencies missed the measured ones by 13% in the median and were mostly too high, most of all in the magnets Fe and FeSn, at 1.7 and 2.6 times the measured."}, "notes": ["BoltzTraP2 interpolated the bands from 1430 irreducible k-points. The sums over the Fermi surface are at 300 K, without spin–orbit coupling. The plasma frequency is Drude's, unscreened. All electrons are taken to have one mean free path λ, which isn't calculated. Correlations that make electrons heavier are left out."], "structure": {"cell": {"a": 7.401, "c": 4.255}, "sites": [["Ca", "2c", "1/3", "2/3", 0], ["Pt", "3f", 0.2146, 0, 0], ["Pt", "3g", 0.7046, 0, 0.5], ["Ge", "3g", 0.379, 0, 0.5]], "relaxed_in": "r²SCAN", "starting_structure": "a calculated one from the Alexandria database"}, "values": {"plasma_frequency_eV": 3.33, "rms_fermi_velocity_1e5_m_per_s": 4.38, "resistivity_times_mean_free_path_1e-16_ohm_m2": 21.0, "lowest_plasma_frequency_eV": 2.96, "highest_plasma_frequency_eV": 3.97, "resistivity_times_mean_free_path_along_best_axis_1e-16_ohm_m2": 14.9, "resistivity_times_mean_free_path_along_worst_axis_1e-16_ohm_m2": 26.3}, "ground_state": {"method": "r²SCAN", "program": "dft", "energy_above_hull_meV_per_atom": 55, "magnetic_order": "none"}, "notes_on_the_results": {"notes": ["The plasma frequency is 2.96 eV in the ab plane and 3.97 along c, with a root mean square of 3.33. On their own k-mesh, these sums have 0.41 states per eV and atom at the Fermi level.", "The resistivity times λ is 26.3 × 10⁻¹⁶ Ω m² in the ab plane and 14.9 along c, with a harmonic mean of 21.0."]}, "run_times": {"this_property": ["r²SCAN single point with band energies (11 atoms, 243 k-points, bands at 48 k-points): 36 s on 4 vCPUs (Intel Xeon).", "r²SCAN single point with band energies, 9 runs (11 atoms, 243 k-points): from 16 s (bands at 108 k-points) to 61 s (bands at 576 k-points) on 16 vCPUs, summing to 5.6 min.", "BoltzTraP2, band interpolation and Boltzmann transport, 5 runs (11 atoms): from 4 s (5 bands, 252 irreducible k-points) to 19 s (5 bands, 1,430 irreducible k-points) on 4 vCPUs (Intel Xeon), summing to 46 s.", "Together these used 95 vCPU-minutes."]}}